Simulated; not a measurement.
{"material": "amorphous SiO₂/largely crystalline HfO₂ with an oxide layer of 75% Ge and 25% Po", "family": "dipole layers between amorphous silica and largely crystalline hafnia", "design": {"dopant": "Po", "codopant": "Ge", "share": 75}, "added_cations_1e14_per_cm2": {"Ge": 5.44, "Po": 1.81}, "method": "Learned potentials made this structure. NEP89 quenched the two films, and PET-MAD relaxed them, and then, with every mass set to 25 u, melted the middle of the stack at 5000 K, held it at 3200 K for 4.5 ps, cooled it to 1400 K in 9 ps and then to 100 K, and relaxed it. r²SCAN at 500 eV (PAW, Γ point, dipole correction) then relaxed it for up to 12 steps, towards 0.12 eV/Å. Atoms tagged 0 stayed where the potentials put them, and those tagged 2 moved as one body. The undoped stacks' and crystalline oxides' values were calculated beforehand in the DFT code, with the same PAW files. A threshold shift is the vacuum step of a blank, which is the same stack with a layer of HfO₂, less this stack's.", "check_against_measurements": "This method missed its check: for six elements, differences between mean shifts were 0.32 V off, where 0.25 was allowed and predicting no change gives 0.44. That supports a large change's direction, and not its size. The other quantities are unchecked. No measured shift was compared for Ge. No measured shift was compared for Po.", "limits": "There is no silicon channel, gate metal or fixed charge, and the layer was put at the interface by hand. The potentials have no explicit long-range electrostatics. PET-MAD's energies favour large dipoles more than r²SCAN's do, so it probably exaggerates differences between layers. The slab's free faces can set its gap. The melt's height is fixed by an assumed volume for each oxide, which the added thickness mostly repeats.", "note": "This is one small glass. Its step scatters from glass to glass by 0.6 to 1.2 V, depending on the layer, so only the mean of many is a prediction. A state's shares are as the DFT code divides it among the atoms, and another division would give other shares.", "zero_of_the_shifts": "The blank only adds HfO₂ to HfO₂, which should shift nothing, yet its vacuum step lies 0.26 ± 0.05 V from that of the stack with no layer, for an unknown cause. So the zero of these shifts is unsure by about that much, and those from the blank were mostly more negative than the measured ones.", "threshold_shift_of_all_cells_V": {"mean": -0.609, "standard_error": 0.074, "cells": 126, "mean_from_the_stack_with_no_layer": -0.348}, "r2SCAN": {"vacuum_step_hafnia_less_silica_eV": -1.159, "slab_gap_eV": 3.448, "highest_filled_state_shares": {"O": 0.94, "Si": 0.0, "Hf": 0.05, "Ge": 0.01, "Po": 0.0}, "lowest_empty_state_shares": {"O": 0.47, "Si": 0.0, "Hf": 0.02, "Ge": 0.03, "Po": 0.47}, "threshold_shift_V": 0.161, "largest_force_left_eV_per_angstrom": 0.067, "dopants": {"Ge": {"effective_coordination_number": 4.25, "oxygen_bond_angstrom": 1.779, "share_of_its_oxygens_on_Si": 0.1, "share_of_its_oxygens_on_Hf": 0.62}, "Po": {"effective_coordination_number": 3.53, "oxygen_bond_angstrom": 2.078, "share_of_its_oxygens_on_Si": 0.29, "share_of_its_oxygens_on_Hf": 0.57}}, "Si_O_Si_bridges": 45, "oxygens_on_one_Si": 6, "O_O_bonds": 0}, "structure_from_the_learned_potentials": {"cell_angstrom": [10.5, 10.5, 30.0], "elements": "O O Si Si Si Si O Si O O O Si O O O O O O O O Si Si Si Si O O O O O O O Si O O O O O O Si O Si O O O Si Si Si Si O O Si Si Si O O O Si O O O O O O Si Si Si O O O O O O Hf O O O Hf O Hf O O Hf Hf O Hf O O O O Hf O Hf Hf O O O O O O O O O O O O O O O O Hf O O Hf Hf O Hf O O O O Hf Hf Hf O Hf Hf Hf Hf O O O O O O Hf O O O O Hf Hf O O Hf O Ge O Ge O O O O Ge Ge O O O O Po O O O O Ge O Ge Po O", "tags": "010000111110011101010010010000100010011011011011111011111011000100110000112111222221222122211122112221212111111212222112121212211211222112112121111111111111111111111111", "positions_angstrom": [[1.488, 1.186, 7.298], [3.943, 1.156, 10.732], [5.208, 3.607, 6.642], [2.001, 6.512, 8.863], [0.108, 1.765, 7.992], [2.524, 10.424, 7.072], [1.384, 1.397, 13.478], [9.533, 1.031, 10.663], [3.86, 1.744, 13.46], [5.138, 10.101, 12.536], [9.767, 5.648, 12.05], [10.142, 4.735, 8.292], [2.964, 9.984, 8.59], [9.649, 9.955, 10.486], [4.762, 9.281, 10.093], [7.148, 9.06, 11.189], [0.076, 7.246, 5.498], [0.832, 7.625, 12.358], [6.92, 10.474, 6.51], [8.859, 7.808, 13.221], [5.449, 0.636, 6.844], [6.545, 5.991, 6.783], [7.21, 2.691, 11.158], [3.738, 6.014, 6.507], [5.057, 3.62, 8.258], [6.641, 3.791, 10.167], [7.717, 6.801, 6.027], [5.443, 2.107, 6.165], [2.614, 6.814, 5.674], [1.752, 9.341, 6.14], [2.623, 7.093, 10.234], [5.653, 4.68, 9.321], [9.348, 0.839, 7.483], [1.266, 7.563, 7.866], [9.161, 7.574, 10.546], [9.539, 5.99, 7.471], [3.376, 6.123, 8.092], [5.047, 7.471, 11.758], [0.105, 2.256, 13.047], [9.103, 8.836, 6.613], [5.559, 8.971, 11.436], [0.114, 1.685, 9.619], [10.342, 3.314, 7.512], [9.687, 1.194, 12.254], [9.609, 4.255, 11.326], [9.23, 7.217, 6.427], [4.701, 1.158, 12.227], [9.804, 7.231, 12.011], [4.594, 5.306, 10.374], [9.372, 4.386, 9.711], [2.615, 1.506, 14.526], [4.172, 0.146, 9.469], [3.86, 6.509, 11.16], [7.646, 5.685, 18.895], [0.378, 3.389, 11.882], [9.915, 2.905, 14.349], [2.002, 6.996, 13.314], [7.96, 9.428, 8.707], [2.99, 0.181, 15.367], [8.027, 1.564, 10.311], [6.523, 4.466, 6.216], [3.907, 4.44, 6.079], [3.986, 0.092, 6.324], [8.413, 8.979, 10.188], [1.427, 7.761, 6.25], [8.323, 10.082, 7.281], [8.292, 3.552, 12.003], [3.06, 6.064, 12.481], [5.176, 6.732, 6.316], [1.083, 5.178, 8.903], [6.45, 5.825, 8.434], [5.37, 0.556, 8.464], [7.812, 1.464, 20.321], [3.909, 5.718, 18.91], [7.522, 4.246, 22.68], [6.865, 8.119, 18.386], [0.747, 2.483, 17.275], [9.36, 5.547, 20.765], [7.523, 8.027, 24.058], [0.528, 6.78, 22.477], [4.023, 4.252, 22.689], [5.773, 5.362, 22.963], [4.021, 8.03, 24.064], [1.973, 8.635, 17.124], [5.773, 0.118, 22.971], [0.523, 4.251, 22.689], [9.272, 1.481, 24.451], [7.249, 7.368, 15.542], [2.272, 1.486, 24.459], [4.022, 2.782, 24.082], [5.773, 1.483, 24.449], [0.266, 7.048, 20.389], [7.469, 7.132, 20.319], [2.251, 2.906, 20.673], [2.273, 9.178, 24.495], [2.273, 3.93, 24.502], [5.793, 0.618, 20.752], [1.398, 1.116, 18.624], [9.269, 3.926, 24.5], [0.526, 9.505, 22.679], [4.015, 1.533, 22.496], [4.014, 0.457, 18.821], [2.271, 6.736, 24.442], [3.97, 8.522, 18.868], [7.521, 1.528, 22.494], [9.413, 0.379, 20.915], [4.081, 6.691, 15.769], [5.763, 8.322, 20.651], [5.756, 5.744, 20.77], [5.816, 4.698, 18.947], [4.441, 3.39, 19.714], [4.011, 6.781, 22.478], [5.652, 9.685, 19.15], [0.525, 8.028, 24.064], [5.775, 9.174, 24.49], [2.273, 0.124, 22.976], [7.523, 9.501, 22.672], [1.978, 8.189, 20.283], [7.439, 0.18, 18.697], [4.021, 9.505, 22.679], [3.48, 8.796, 15.732], [0.522, 2.781, 24.083], [3.876, 1.639, 20.446], [9.274, 6.731, 24.431], [2.29, 9.778, 19.003], [9.273, 5.362, 22.963], [2.272, 5.368, 22.968], [3.902, 7.119, 20.335], [9.157, 8.125, 20.472], [5.776, 3.928, 24.501], [8.74, 5.426, 14.688], [2.26, 0.314, 20.846], [5.771, 6.734, 24.429], [0.524, 1.533, 22.496], [7.523, 2.779, 24.079], [2.226, 5.595, 20.73], [0.269, 6.673, 18.365], [9.271, 9.171, 24.489], [1.432, 5.938, 14.417], [9.005, 4.14, 19.214], [9.274, 0.118, 22.972], [2.083, 2.651, 15.607], [7.521, 6.775, 22.475], [0.406, 1.865, 20.376], [5.795, 4.86, 16.992], [2.718, 4.277, 19.521], [2.508, 3.742, 17.85], [8.858, 7.141, 14.819], [5.333, 9.296, 16.526], [10.269, 9.433, 18.291], [8.242, 9.732, 16.387], [4.165, 4.126, 14.819], [9.098, 0.232, 17.63], [6.937, 8.647, 16.706], [7.137, 3.167, 19.303], [10.161, 1.023, 16.452], [10.193, 7.77, 15.719], [9.548, 3.838, 16.952], [2.708, 5.088, 15.89], [7.133, 3.377, 15.163], [2.743, 8.254, 14.0], [9.357, 1.699, 18.737], [6.045, 2.061, 12.067], [8.824, 3.793, 15.343], [0.451, 3.617, 19.119], [0.282, 8.054, 17.313], [5.934, 5.138, 15.056], [9.191, 2.951, 20.863]]}, "structure_after_r2SCAN": {"cell_angstrom": [10.5, 10.5, 30.0], "elements": "O O Si Si Si Si O Si O O O Si O O O O O O O O Si Si Si Si O O O O O O O Si O O O O O O Si O Si O O O Si Si Si Si O O Si Si Si O O O Si O O O O O O Si Si Si O O O O O O Hf O O O Hf O Hf O O Hf Hf O Hf O O O O Hf O Hf Hf O O O O O O O O O O O O O O O O Hf O O Hf Hf O Hf O O O O Hf Hf Hf O Hf Hf Hf Hf O O O O O O Hf O O O O Hf Hf O O Hf O Ge O Ge O O O O Ge Ge O O O O Po O O O O Ge O Ge Po O", "tags": "010000111110011101010010010000100010011011011011111011111011000100110000112111222221222122211122112221212111111212222112121212211211222112112121111111111111111111111111", "positions_angstrom": [[1.488, 1.186, 7.298], [3.994, 1.152, 10.742], [5.208, 3.607, 6.642], [2.001, 6.512, 8.863], [0.108, 1.765, 7.992], [2.524, 10.424, 7.072], [1.539, 1.495, 13.37], [9.57, 1.044, 10.678], [4.01, 1.738, 13.466], [5.222, 10.082, 12.503], [9.818, 5.675, 12.032], [10.142, 4.735, 8.292], [2.964, 9.984, 8.59], [9.623, 9.963, 10.554], [4.763, 9.268, 10.073], [7.154, 8.934, 11.14], [0.076, 7.246, 5.498], [0.876, 7.649, 12.393], [6.92, 10.474, 6.51], [8.885, 7.867, 13.109], [5.449, 0.636, 6.844], [6.545, 5.991, 6.783], [7.266, 2.721, 11.15], [3.738, 6.014, 6.507], [5.057, 3.62, 8.258], [6.654, 3.812, 10.177], [7.717, 6.801, 6.027], [5.443, 2.107, 6.165], [2.614, 6.814, 5.674], [1.752, 9.341, 6.14], [2.614, 7.087, 10.236], [5.653, 4.68, 9.321], [9.348, 0.839, 7.483], [1.266, 7.563, 7.866], [9.266, 7.58, 10.472], [9.539, 5.99, 7.471], [3.376, 6.123, 8.092], [5.022, 7.45, 11.756], [0.261, 2.347, 12.953], [9.103, 8.836, 6.613], [5.568, 8.93, 11.403], [0.148, 1.656, 9.611], [10.342, 3.314, 7.512], [9.783, 1.273, 12.254], [9.648, 4.293, 11.288], [9.23, 7.217, 6.427], [4.795, 1.141, 12.21], [9.873, 7.258, 11.958], [4.585, 5.292, 10.372], [9.348, 4.417, 9.691], [2.727, 1.538, 14.477], [4.172, 0.146, 9.469], [3.838, 6.484, 11.163], [7.742, 5.776, 18.721], [0.462, 3.44, 11.742], [10.181, 3.123, 14.241], [2.062, 7.042, 13.342], [7.96, 9.428, 8.707], [3.011, 0.208, 15.329], [8.084, 1.599, 10.304], [6.523, 4.466, 6.216], [3.907, 4.44, 6.079], [3.986, 0.092, 6.324], [8.437, 8.958, 10.171], [1.427, 7.761, 6.25], [8.323, 10.082, 7.281], [8.346, 3.59, 11.994], [3.035, 6.039, 12.482], [5.176, 6.732, 6.316], [1.083, 5.178, 8.903], [6.45, 5.825, 8.434], [5.37, 0.556, 8.464], [7.92, 1.558, 20.189], [4.036, 5.82, 18.786], [7.635, 4.325, 22.547], [7.025, 8.242, 18.237], [0.887, 2.596, 17.175], [9.455, 5.649, 20.626], [7.636, 8.105, 23.926], [0.641, 6.859, 22.344], [4.136, 4.33, 22.556], [5.886, 5.441, 22.83], [4.134, 8.108, 23.932], [2.063, 8.689, 17.038], [5.886, 0.197, 22.839], [0.636, 4.329, 22.556], [9.385, 1.56, 24.319], [7.313, 7.523, 15.416], [2.385, 1.564, 24.326], [4.135, 2.86, 23.95], [5.886, 1.562, 24.316], [0.371, 7.154, 20.273], [7.593, 7.217, 20.177], [2.363, 2.985, 20.547], [2.386, 9.257, 24.363], [2.386, 4.009, 24.369], [5.902, 0.702, 20.616], [1.494, 1.196, 18.494], [9.382, 4.005, 24.368], [0.638, 9.583, 22.546], [4.128, 1.611, 22.363], [4.114, 0.557, 18.69], [2.384, 6.814, 24.31], [4.081, 8.614, 18.733], [7.634, 1.607, 22.361], [9.522, 0.473, 20.774], [4.195, 6.829, 15.761], [5.886, 8.405, 20.495], [5.884, 5.828, 20.632], [5.935, 4.774, 18.82], [4.545, 3.485, 19.602], [4.124, 6.859, 22.346], [5.765, 9.784, 18.997], [0.638, 8.107, 23.931], [5.888, 9.253, 24.358], [2.386, 0.203, 22.844], [7.636, 9.58, 22.54], [2.086, 8.275, 20.148], [7.534, 0.311, 18.538], [4.134, 9.584, 22.546], [3.596, 8.831, 15.674], [0.636, 2.86, 23.951], [3.996, 1.721, 20.321], [9.387, 6.81, 24.298], [2.407, 9.872, 18.884], [9.386, 5.44, 22.83], [2.385, 5.447, 22.835], [4.034, 7.217, 20.202], [9.27, 8.224, 20.362], [5.889, 4.006, 24.369], [8.816, 5.556, 14.696], [2.386, 0.402, 20.715], [5.884, 6.812, 24.297], [0.637, 1.612, 22.364], [7.636, 2.858, 23.947], [2.345, 5.68, 20.612], [0.33, 6.783, 18.245], [9.384, 9.25, 24.356], [1.558, 6.05, 14.542], [9.121, 4.233, 19.094], [9.387, 0.197, 22.839], [2.272, 2.715, 15.536], [7.634, 6.853, 22.342], [0.51, 1.953, 20.263], [5.796, 4.812, 16.836], [2.841, 4.371, 19.424], [2.604, 3.89, 17.743], [8.928, 7.283, 14.736], [5.425, 9.452, 16.468], [10.314, 9.557, 18.112], [8.309, 9.935, 16.187], [4.398, 4.273, 14.508], [9.19, 0.381, 17.455], [7.045, 8.824, 16.57], [7.243, 3.266, 19.191], [10.255, 1.198, 16.288], [10.272, 7.949, 15.583], [9.702, 3.96, 16.857], [3.008, 5.123, 15.778], [7.347, 3.415, 15.045], [2.874, 8.308, 13.916], [9.46, 1.819, 18.601], [6.134, 2.043, 12.055], [9.026, 3.893, 15.248], [0.567, 3.708, 19.014], [0.36, 8.162, 17.193], [6.176, 5.137, 14.944], [9.295, 3.043, 20.739]]}, "run_times": ["melt and quench of 2 cells with the learned potential PET-MAD, 64 runs (168 atoms): 3,401 to 5,595 s each on 4 vCPUs (AMD EPYC, Intel Xeon).", "r²SCAN relaxation, 128 runs (168 atoms): 415 to 2,333 s each on 16 vCPUs (AMD EPYC, Intel Xeon).", "HSE06 single point, 4 runs (168 atoms): 967 to 1,011 s each on 16 vCPUs (AMD EPYC)."]}